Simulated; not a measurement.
{"formula": "Sc2Zr", "space_group": "C2/m", "property": "Bader charges", "method": {"name": "r²SCAN, with Bader's analysis of the density", "program": "our DFT code", "known_error": "In our tests on over 100 crystals, our DFT code's and VASP's mean charges of an element differed by 0.01 e in the median, and by about 0.3 e at most, in perchlorates, where our DFT code's match a calculation with all the electrons."}, "notes": ["Sites are numbered by element in the order of the structure's list, and are given only where an element's atoms differ by 0.05 e or more.", "A Bader charge is not an oxidation state: in a salt it's usually smaller, and in an alloy it also counts how the atoms share the space.", "Our own script averages the atoms' charges, and gives any maximum of the density on a bond between two like atoms of a non-metal or metalloid to those atoms.", "Electrons between the atoms, as in an electride, count as an atom's unless the density has a maximum there."], "caution": "The crystal's structure or ground state is in some doubt; see the notes after the results.", "structure": {"cell": {"a": 11.871, "b": 3.283, "c": 7.671, "beta": 102.93}, "sites": [["Sc", "4i", 0.0319, 0, 0.3069], ["Sc", "4i", 0.3582, 0, 0.9758], ["Zr", "4i", 0.3049, 0, 0.3688]], "relaxed_in": "r²SCAN", "starting_structure": "a calculated one from the Alexandria database"}, "values": {"mean_charges_e": {"Sc": 0.78, "Zr": -1.56}, "charges_of_unlike_sites_e": {"Sc1": 0.82, "Sc2": 0.74}, "mean_basin_volumes_Å3": {"Sc": 17.9, "Zr": 37.1}}, "ground_state": {"method": "r²SCAN", "program": "our DFT code", "energy_above_hull_meV_per_atom": 17, "magnetic_order": "ferromagnetic", "kind_of_order_is_decided_in_this_method": false}, "notes_on_the_results": {"notes": ["The remaining notes are on the crystal's structure and ground state.", "Another structure of this formula, one from the Materials Project in space group C2/m too but with its atoms arranged differently, lies 12 meV per atom below the crystal.", "The magnetic order is undecided, since the lowest states are too close to rank with confidence. DFT often gives a metal weak moments that the real one lacks, so this one's may not be real."]}, "run_times": {"this_property": ["Our DFT code, r²SCAN single point with Bader charges (6 atoms, 750 k-points, spin-polarised): 41 s on 16 vCPUs (Intel Xeon)."]}}